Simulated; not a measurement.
{"subject": "Diffusion of one W adatom on Cu(100) with Pd in a quarter of its top layer", "series": ["Adatoms on Cu(100) with Pd in a quarter of its top layer, in which the adatom changes", "W adatoms on Cu(100), with a solute in a quarter of its top layer, in which the solute changes"], "substrate": "The cell has Cu₇₆Pd₄ and one adatom, in 10.07 × 10.07 Å at 90°, and is 22.6 Å high. It was cut from the fcc crystal (a = 3.561 Å in r²SCAN+rVV10), with close-packed rows along x, and its lowest 32 atoms are held. The added element's arrangement is a chosen model, p(2×2), and wasn't compared with others, such as mixed, clustered or misfitted ones. The clean slab was relaxed in each semilocal method, also from one random shake, which found nothing lower by over 0.02 eV. No other reconstruction was tried, whatever the real face does.", "method": {"r²SCAN+rVV10": "Plane-wave PAW in the DFT code, with a cutoff of 450 eV (the middle of a smooth one), 3 × 3 k-points centred on Γ, Gaussian smearing of 0.15 eV extrapolated to zero, and a dipole correction. Spin is collinear, with a free moment. Each site and saddle is converged to 0.03 eV/Å on DFT's own forces, and each saddle's DFT curvature along its path is negative or nearly zero, unless a doubt says otherwise. Forces had an SCF tolerance of 1e-6 eV an atom, which is looser than the default. Each energy had the default, and the program's search for lower electronic states.", "PBEsol": "Converged in the same way at its own lattice constant (+0.1%), with a cutoff of 420 eV. Its points began at r²SCAN+rVV10's, and it had no search of its own for other sites or paths.", "RPBE": "Converged in the same way at its own lattice constant (+3.2%), with a cutoff of 420 eV. Its points began at r²SCAN+rVV10's, and it had no search of its own for other sites or paths.", "search": "The learned potential PET-MAD-S v1.6.0 and then PET-OMat-S v1.0.0, corrected to this case's 34 r²SCAN+rVV10 points, proposed the structures. From 9 unlike places it found 1 site and traced 2 paths between sites, and 5 exchanges with one surface atom, of which DFT followed the lowest if it came within about 0.6 eV of the hops. Every energy here is DFT's, but which sites a saddle joins, and the stability of each point in other directions, rest on that corrected potential.", "left_out": "The energies have no zero-point or thermal part, and no spin–orbit coupling. The cell is neutral, and the surface has no defects but those named."}, "known_errors": ["No measurement on a strained, capped, alloyed or partly covered metal was compared. Against 87 measured barriers on flat faces, mostly of metals, r²SCAN+rVV10's median error is 26% (0.08 eV), more often too high than too low, which misses our mark of 20%. Between cases that share an adatom or a substrate and differ by over 0.1 eV, it has the right order in 169 of 186 pairs, with a mean error of 47% of the mean difference. The measurements have errors too, and those of different laboratories sometimes differ severalfold. On the 67 that all three have, the median errors are 25% in r²SCAN+rVV10, 26% in PBEsol and 19% in RPBE.", "Against 26 measured adsorption energies of metal atoms, nearly all on metals, r²SCAN+rVV10's median error is 26% (0.53 eV; always guessing the measured median gives 15%), and it binds too strongly in 21. That misses our mark of 10%.", "A harder search from other starts, begun on another potential, was made for 24 random cases of this sort. It changed none of 31 barriers by over 0.03 eV, and 2 more had a value in only one of the searches. Rearranged structures are only met by chance, and it met one over 0.1 eV below the usual search's lowest in 1 of those cases. In one its lowest site was 1.6 eV (20%) higher.", "In 15 random cases on flat metals, two more layers with a finer k-mesh and more vacuum changed barriers by a mean of 0.01 eV (2% of their mean size) and at most 0.03 eV, and adsorption energies by a mean of 0.04 eV (1% or less of their mean size) and at most 0.14 eV. In 1 case the larger cell gave no barrier. In one more the two cells' lowest sites were unlike structures, 2.8 eV apart.", "In 11 random cases on flat metals, a wider cell changed barriers by a mean of 0.01 eV (3% of their mean size) and at most 0.07 eV, and adsorption energies by a mean of 0.04 eV (1% of their mean size) and at most 0.11 eV. In one more the two cells' lowest sites were unlike structures, 1.1 eV apart."], "meanings": "An adsorption energy is from the clean slab and the free atom, and is negative where the atom binds. A barrier for hopping is the highest saddle on the lowest route that was found from the adatom's lowest site to a copy of it, less that site's energy. A structure counts as rearranged, and not as a site, if an atom of the slab has left its place, or if the adatom lies over 2 Å below where it would touch the slab from above (by covalent radii).", "energies_eV": {"barrier for hopping, in the easiest direction": {"r²SCAN+rVV10": 0.73, "PBEsol": 0.973, "RPBE": 0.73}, "adsorption energy": {"r²SCAN+rVV10": -3.645, "PBEsol": -4.366, "RPBE": -3.128}, "energy after an exchange, from the adatom's lowest site": {"r²SCAN+rVV10": -1.427}}, "not_found": ["The barrier for exchange with a surface atom isn't given in r²SCAN+rVV10, PBEsol and RPBE, as a structure that it uses has a whole endless row of the surface slid along, which only so small a cell allows."], "agreement_between_methods": ["The barrier for hopping spans 0.243 eV among these 3 methods, or 30% of their mean size.", "The adsorption energy spans 1.238 eV among these 3 methods, or 33% of their mean size.", "They agree on the sign of each energy that more than one of them gives."], "rates_per_second": {"about": "At 25, 100, 250 and 400 °C, for crossing one copy of that saddle from the site that its barrier counts from, by transition-state theory with no tunnelling or recrossing. Every method takes r²SCAN+rVV10's prefactors, which treat the adatom alone, on a held slab, as a quantum harmonic oscillator. The prefactors haven't been checked against measurements, and an error of 0.1 eV in a barrier changes a rate 49-fold at 25 °C and 5.6-fold at 400 °C.", "hopping, in the easiest direction": {"prefactor": "3.0e12, 3.0e12, 3.0e12, 3.0e12 (from vibrations of 2.4, 2.8 and 3.2 THz at the site, and 2.0 and 3.4 THz across the saddle)", "r²SCAN+rVV10": "1.4e0, 4.2e2, 2.8e5, 1.0e7", "PBEsol": "1.1e-4, 2.2e-1, 1.3e3, 1.6e5", "RPBE": "1.4e0, 4.2e2, 2.8e5, 1.0e7", "fastest_over_slowest": "1.3e4, 1.9e3, 2.2e2, 66"}}, "routes_in_r²SCAN+rVV10": {"barrier for hopping, in the easiest direction": "Routes of this height span the whole plane. On the corrected potential one of them has 2 moves, of 2.4 and 2.6 Å, and advances by (0.0, -5.0) Å."}, "sites_and_saddles_in_r²SCAN+rVV10": {"lowest site": {"place": "a fourfold hollow", "nearest_neighbours_A": "1 Cu at 2.48, 1 Pd at 2.48, 2 Cu at 2.49", "height_over_the_clean_slab's_outermost_atom_A": 1.62, "most_displaced_atom_of_the_slab": "Pd, by 0.12 Å", "adatom's_Bader_charge_e": 0.4, "adatom's_Hirshfeld_moment_muB": 2.97, "cell's_moment_muB": 3.57, "change_in_the_work_function_eV": -0.38, "atoms_around_the_adatom_A": "W 0.00 0.00 0.00; Cu 1.26 1.26 -1.71; Pd -1.38 -1.38 -1.53; Cu -1.36 1.21 -1.70; Cu 1.21 -1.36 -1.71; Cu -0.07 -0.06 -3.48"}, "saddle of the hop": {"energy_over_the_lowest_site_eV": 0.73, "place": "0.4 Å from a bridge", "nearest_neighbours_A": "1 Cu at 2.40, 1 Pd at 2.50", "height_over_the_clean_slab's_outermost_atom_A": 1.89, "most_displaced_atom_of_the_slab": "Cu, by 0.20 Å", "adatom's_Bader_charge_e": 0.35, "adatom's_Hirshfeld_moment_muB": 3.79, "cell's_moment_muB": 4.27, "change_in_the_work_function_eV": -0.45, "adatom's_rough_share_of_the_motion_along_the_path": 0.93, "atoms_around_the_adatom_A": "W 0.00 0.00 0.00; Cu 0.94 0.00 -2.21; Pd -1.64 0.00 -1.88; Cu 0.90 -2.46 -1.95; Cu 0.90 2.46 -1.95; Cu -1.60 -2.51 -1.96; Cu -1.60 2.51 -1.96; Pd 3.41 0.00 -1.87; Cu -0.37 -1.28 -3.81; Cu -0.37 1.29 -3.81"}, "saddle of the exchange, whose barrier isn't given": {"energy_over_the_lowest_site_eV": 0.406, "nearest_neighbours_A": "1 Cu at 2.37, 1 Cu at 2.41, 1 Cu at 2.49, 1 Pd at 2.53", "height_over_the_clean_slab's_outermost_atom_A": 1.4, "most_displaced_atom_of_the_slab": "Cu, by 0.93 Å, with its neighbours 2 Cu at 2.30, 1 W at 2.37, 1 Pd at 2.50, 1 Cu at 2.51 Å", "adatom's_Bader_charge_e": 0.47, "adatom's_Hirshfeld_moment_muB": 2.5, "cell's_moment_muB": 3.08, "change_in_the_work_function_eV": -0.24, "adatom's_rough_share_of_the_motion_along_the_path": 0.12, "atoms_around_the_adatom_A": "W 0.00 0.00 0.00; Cu 1.88 -0.53 -1.35; Cu -1.34 -1.26 -1.55; Cu -1.46 1.40 -1.45; Pd 1.07 1.97 -1.17; Cu 0.00 0.20 -3.12; Pd 0.92 -2.82 -1.12; Cu -0.12 -2.33 -3.34; Cu 3.55 1.33 -1.52; Cu -3.70 -1.05 -1.50; Cu -2.58 0.17 -3.27"}, "end of the exchange": {"energy_over_the_lowest_site_eV": -1.427, "nearest_neighbours_A": "1 Pd at 2.47, 1 Cu at 2.48, 1 Pd at 2.53, 1 Cu at 2.55, 1 Cu at 2.56, 1 Cu at 2.57, 2 Cu at 2.58, 1 Cu at 2.63", "height_over_the_clean_slab's_outermost_atom_A": -0.03, "most_displaced_atom_of_the_slab": "Cu, by 2.59 Å, with its neighbours 1 Cu at 2.41, 1 Cu at 2.44, 1 W at 2.48, 1 Pd at 2.57 Å", "place": "in the place of the atom that it pushed out", "adatom's_Bader_charge_e": 0.73, "adatom's_Hirshfeld_moment_muB": 0.48, "cell's_moment_muB": 0.74, "change_in_the_work_function_eV": -0.17, "atoms_around_the_adatom_A": "W 0.00 0.00 0.00; Pd -0.09 -2.47 0.09; Cu 1.41 1.14 1.69; Pd -0.09 2.52 0.12; Cu 1.23 1.22 -1.87; Cu -2.55 -0.06 -0.09; Cu 1.24 -1.28 -1.86; Cu 2.58 -0.07 -0.03; Cu -1.30 1.23 -1.86; Cu -1.32 -1.29 -1.88; Cu 2.46 2.48 -0.06; Cu 2.43 -2.56 -0.06; Cu -2.59 2.45 -0.07; Cu -0.05 -0.03 -3.65; Cu -2.60 -2.56 -0.07"}}, "clean_surface": {"work_function_eV": {"r²SCAN+rVV10": 4.77, "PBEsol": 4.82, "RPBE": 4.49}, "top_layer's_d_band_centre_from_the_Fermi_level_eV": {"r²SCAN+rVV10": {"Cu": -2.41, "Pd": -2.31}}}, "free_atom": {"moment_muB": {"r²SCAN+rVV10": 6.0, "PBEsol": 6.0, "RPBE": 6.0}, "note": "Each is that method's lowest state, while the real atom has 4 unpaired electrons (by ASE's table)."}, "notes_on_the_results": {"doubts": ["The methods give the adatom unlike spins at its lowest site, with 3.0 μB in r²SCAN+rVV10, 1.9 μB in PBEsol and 2.7 μB in RPBE."]}, "run_times": ["r²SCAN+rVV10 relaxation of a bulk metal in the DFT code (1 atoms): 8 s on 8 vCPUs (AMD EPYC).", "r²SCAN+rVV10 relaxation of a clean slab (80 atoms): 378 s on 16 vCPUs (AMD EPYC).", "search for sites and paths on the learned potential PET-MAD-S v1.6.0 (81 atoms): 563 s on 8 vCPUs (Intel Xeon).", "r²SCAN+rVV10 single points that steer the search in the DFT code, 8 runs (81 atoms): 11 to 23 s each on one H100.", "search for sites and paths on the learned potential PET-OMat-S v1.0.0, corrected to the DFT points so far, 3 runs (81 atoms): 167 to 487 s each on 8 vCPUs (AMD EPYC, Intel Xeon).", "r²SCAN+rVV10 points that settle a minimum, and its search for lower states, in the DFT code, 2 runs (81 atoms): 51 s each on one H100.", "r²SCAN+rVV10 points that settle a saddle, and its search for lower states, in the DFT code, 4 runs (81 atoms): 54 to 77 s each on one H100.", "r²SCAN+rVV10 single point of a clean slab, with the search for lower states, in the DFT code (80 atoms): 488 s on 16 vCPUs (AMD EPYC).", "r²SCAN+rVV10 states of a free atom in the DFT code (1 atoms): 31 s on 8 vCPUs (AMD EPYC).", "r²SCAN+rVV10 single points for the adatom's vibrations in the DFT code, 2 runs (81 atoms): 38 to 45 s each on one H100.", "PBEsol relaxation of a bulk metal in the DFT code (1 atoms): 7 s on 8 vCPUs (AMD EPYC).", "PBEsol relaxation of a clean slab, 2 runs (80 atoms): 24 to 268 s each on 16 vCPUs (AMD EPYC, Intel Xeon).", "PBEsol single point of a clean slab, with the search for lower states, in the DFT code (80 atoms): 751 s on 16 vCPUs (Intel Xeon).", "PBEsol states of a free atom in the DFT code (1 atoms): 13 s on 8 vCPUs (AMD EPYC).", "PBEsol points that settle a minimum, and its search for lower states, in the DFT code (81 atoms): 31 s on one H100.", "PBEsol points that settle a saddle, and its search for lower states, in the DFT code, 4 runs (81 atoms): 39 to 48 s each on one H100.", "RPBE relaxation of a bulk metal in the DFT code (1 atoms): 6 s on 8 vCPUs (AMD EPYC).", "RPBE relaxation of a clean slab, 2 runs (80 atoms): 19 to 389 s each on 16 vCPUs (AMD EPYC).", "RPBE single point of a clean slab, with the search for lower states, in the DFT code (80 atoms): 253 s on 16 vCPUs (AMD EPYC).", "RPBE states of a free atom in the DFT code (1 atoms): 13 s on 8 vCPUs (AMD EPYC).", "RPBE points that settle a minimum, and its search for lower states, in the DFT code (81 atoms): 56 s on one H100.", "RPBE points that settle a saddle, and its search for lower states, in the DFT code, 4 runs (81 atoms): 41 to 51 s each on one H100."]}